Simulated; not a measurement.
{"formula": "SrIrZn3", "space_group": "C2/m", "property": "optical response and colour of a metal", "method": {"name": "r²SCAN", "program": "dft", "known_error": "In our tests on 21 metals, its reflectance near 633 nm missed the measured one by 4 percentage points in the median, but by 19 to 28 in copper, TiN and AuAl₂, and in an earlier test by 38 in VN."}, "notes": ["The spectrum is that of independent particles, without local fields or spin–orbit coupling. The free electrons' damping isn't calculated, but taken as 0.1 eV. The transitions between bands are smeared by 0.1 eV, and their lifetimes, which would smooth peaks and dips, are left out.", "A reflectance is a flat surface's at normal incidence, and the colour is that of its mirror reflection in daylight. They and ε are means over polarisations. The film is free-standing and has that mean ε, and the sunlight is AM1.5G. The sphere is far smaller than the wavelength, and a value for a range is a mean over photon energy.", "The lowest plasmon is taken as the first energy at which ε₁ rises through zero with an ε₂ under 2, or under 5 if that zero is sharp. The strongest peak of energy loss can lie far higher. Over 8 eV ε₁ often grazes zero, so the plasmon can be many eV wide, and another zero could have counted. Its energy hasn't been tested against measurement."], "structure": {"cell": {"a": 15.506, "b": 4.295, "c": 5.962, "beta": 98.32}, "sites": [["Sr", "4i", 0.3492, 0, 0.1349], ["Ir", "4i", 0.1368, 0, 0.285], ["Zn", "2a", 0, 0, 0], ["Zn", "2c", 0, 0, 0.5], ["Zn", "4i", 0.2718, 0, 0.6056], ["Zn", "4i", 0.4424, 0, 0.6647]], "relaxed_in": "r²SCAN", "starting_structure": "a calculated one from the Alexandria database"}, "values": {"unscreened_plasma_energy_of_free_electrons_eV": 3.71, "least_unscreened_plasma_energy_over_polarisations_eV": 2.05, "polarisation_of_plasmon_and_onset": "in the direction in which the crystal conducts best", "lowest_plasmon_eV": 12.09, "interband_onset_eV": null, "reflectance_percent": {"450 nm": 49, "550 nm": 53, "633 nm": 53, "650 nm": 53}, "permittivity_at_633_nm": {"ε1": -2.3, "ε2": 16}, "interband_ε2": {"0.5 eV": 58, "0.75 eV": 37, "1 eV": 26, "1.25 eV": 18, "1.5 eV": 15, "2 eV": 15, "3 eV": 8.6, "5 eV": 5.1}, "plasmonic_quality_−ε1/ε2_at_633_nm": 0.14, "colour_CIELAB": {"L*": 77, "a*": 0, "b*": 4, "C*": 4}, "sunlight_absorbed_by_an_opaque_piece_percent": 43, "daylight_through_a_10_nm_film_percent": 32, "width_of_hyperbolic_range_eV": 0.0, "absorption_of_a_small_sphere_in_water_um2_per_um3": {"400 to 700 nm": 21, "700 to 1350 nm": 6.4}, "mean_interband_ε2_from_800_to_2500_nm": 28}, "ground_state": {"method": "r²SCAN", "program": "dft", "energy_above_hull_meV_per_atom": 25, "magnetic_order": "none"}, "notes_on_the_results": {"notes": ["The free electrons' plasma energy is 3.71 eV (4.7 along b, 3.9 nearly perpendicular to the bc plane and 2.1 at 8° from c). The plasmon is given for light polarised in the direction in which the crystal conducts best. With the transitions between bands, the lowest plasmon lies at 12.09 eV, where that polarisation's ε₁ rises through zero and ε₂, with the free electrons' part, is 1.1.", "For light polarised in the direction in which the crystal conducts best, the ε₂ of the transitions between bands is already over 1 at 0.3 eV, the lowest energy that is looked at, so no onset is given. A clear window, in which it stays under 1 just above the plasmon, is looked for only where the plasmon lies under 5 eV.", "At 633 nm, by axis, ε is −8.9 + 17i along b, −1.2 + 15i perpendicular to the bc plane and 3.3 + 14i along c. Depending on the polarisation, the reflectance runs from 45 to 63%, a contrast of 18 points.", "The absorption of a small sphere of it in water has no strong, clear peak between 0.5 and 5 eV, but rises to 81 μm² per μm³ by 5 eV. The sphere's plasmon needs ε₁ near −3.5 and a small ε₂.", "From 0.37 eV to 5.49 eV, ε₁ is negative for one polarisation and positive for another, and that is the widest of several such stretches. But to count as hyperbolic it has to be larger in size than ε₂ in both, and no such range is 0.05 eV wide. Within that stretch it comes nearest at 1.52 eV, where ε is −11 + 13i along b and 7.8 + 15i perpendicular to the ab plane.", "The remaining notes are on the crystal's structure and ground state.", "The crystal lies 25 meV per atom above another structure of this formula, one from OQMD in space group P4/nmm."]}, "run_times": {"this_property": ["r²SCAN single point with independent-particle optics (10 atoms, 320 k-points, 80-point k-mesh for the optics, 142 bands, k·p interpolation between the k-points): 48 s on 16 vCPUs (Intel Xeon)."]}}